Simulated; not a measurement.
{"formula": "SnF4", "space_group": "I4/mmm", "property": "relaxed structure and ground state", "method": {"name": "revPBE+D3", "program": "dft", "in_general": "The crystal is relaxed with density functional theory in a plane-wave PAW code, using revPBE+D3, with spin. That is revPBE, a GGA functional, with the D3(BJ) correction for dispersion forces. DFT starts from a learned potential's guess (PET-MAD or PET-OMat) where that lies near the starting structure, and from the starting structure too where the guess goes far. A few collinear magnetic orders are tried wherever a moment survives, and the relaxation keeps the starting symmetry unless such an order lowers it. All this is at 0 K, for perfectly ordered crystals, without zero-point energy, spin–orbit coupling or a Hubbard U."}, "values": {"volume_Å3_per_atom": 14.36, "density_g_per_cm3": 4.5, "formation_energy_eV_per_atom": -2.3, "band_gap_eV": 3.27, "least_direct_gap_eV": 3.5, "magnetic_order": "none"}, "structure": {"cell": {"a": 4.162, "c": 8.293}, "sites": [["Sn", "2a", 0, 0, 0], ["F", "4c", 0, 0.5, 0], ["F", "4e", 0, 0, 0.2297]], "relaxed_in": "revPBE+D3", "starting_structure": "a measured one from the Crystallography Open Database", "before_relaxation": {"space_group": "I4/mmm", "cell": {"a": 4.05, "c": 7.93}, "sites": [["Sn", "2a", 0, 0, 0], ["F", "4c", 0, 0.5, 0], ["F", "4e", 0, 0, 0.237]]}}, "measured": ["Measured at an unlisted temperature: a = 4.050 Å and c = 7.930 Å (Naturwissenschaften 49, 254, 1962; COD 1528582). The relaxed volume is 10.4% larger. In the measured cell, the relaxed fractional coordinates put every atom within 0.06 Å of its measured place."], "notes_on_the_results": {"notes": ["Relaxed SnF₄: space group I4/mmm, 5 atoms in the primitive cell, 14.36 Å³ per atom, 4.50 g/cm³", "Neighbours: Sn has 6 F (2 at 1.90 and 4 at 2.08 Å) [SnF₆ octahedron]. F1 has 2 Sn at 2.08 Å (180° apart). F2 has 1 Sn at 1.90 Å.", "The strongest bonds, judged by their lengths, form layers, and the shortest contact between those is F–F at 2.96 Å.", "Formation energy: −2.300 eV per atom, from white Sn (space group I4_1/amd; revPBE+D3 puts this form 96 meV per atom lower than grey Sn) and F₂ molecules.", "Magnetism: no moments survive from a start with parallel spins.", "Band gap (revPBE+D3): 3.27 eV, indirect, from the zone-boundary point k = (0.5, 0.5, 0) to Γ. The least direct gap is 3.50 eV, at Γ. Here k is in the reciprocal axes of the conventional cell."]}, "run_times": {"this_calculation": ["revPBE+D3 single point (5 atoms, 128 k-points, spin-polarised): 5 s on 4 vCPUs (AMD EPYC).", "revPBE+D3 relaxation, 2 runs (5 atoms): 5 s (600 k-points, 2 steps) and 7 s (128 k-points, 9 steps) on 4 vCPUs.", "revPBE+D3 single point with band energies, 2 runs (5 atoms, 128 k-points): 3 s (bands at 7 k-points) and 4 s (bands at 90 k-points) on 4 vCPUs (AMD EPYC).", "s-dftd3, D3 dispersion energies at several volumes (5 atoms): 1 s on 4 vCPUs (AMD EPYC).", "Together these used 1.7 vCPU-minutes."]}}